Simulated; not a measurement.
{"formula": "CaRhSb2", "space_group": "P4/nmm", "property": "electric field gradients and quadrupole couplings", "method": {"name": "r²SCAN", "program": "dft", "known_error": "In our tests on 74 crystals, none a known magnet or with a U, 83 quadrupole couplings lay typically 10% from the measured ones, but small ones can be far off, and in four salts with nearly degenerate d orbitals Fe's Mössbauer splittings were mostly 1.6 to 3 times too large."}, "notes": ["The gradients are for atoms at rest. Vzz is the tensor's principal value of largest size. A coupling is the size of eQVzz/h, for the isotope's tabulated quadrupole moment Q (Stone, IAEA, INDC(NDS)-0833, 2021). A site's number counts its element's sites in the structure's order.", "Spin–orbit coupling is left out, which can move the gradients at and beside Sb. In our tests it moved some heavy elements' by next to nothing, and Bi's in Bi₂Se₃ by over half.", "The gradients are those of the magnetic state, whose order, uneven filling of the orbitals or slight distortion can give a site a gradient or an asymmetry that the structure's symmetry forbids. Where it makes a site's atoms differ, the largest is given. An NQR line leaves out the hyperfine field of that order, which would split it."], "caution": "Some of these results are doubtful; see the notes after them.", "structure": {"origin_choice": 2, "cell": {"a": 4.361, "c": 10.179}, "sites": [["Ca", "2c", 0.25, 0.25, 0.2534], ["Rh", "2a", 0.75, 0.25, 0], ["Sb", "2b", 0.75, 0.25, 0.5], ["Sb", "2c", 0.25, 0.25, 0.8578]], "relaxed_in": "r²SCAN", "starting_structure": "a calculated one from the Alexandria database"}, "values": {"sites": {"Ca": {"Vzz_1e21_V_per_m2": -0.92, "asymmetry": 0.0, "isotope": "43Ca", "quadrupole_coupling_size_MHz": 0.908, "highest_NQR_line_MHz": 0.194}, "Rh": {"Vzz_1e21_V_per_m2": -0.21, "asymmetry": 0.0}, "Sb1": {"Vzz_1e21_V_per_m2": -40.0, "asymmetry": 0.0, "Vzz_axis": "along c", "isotope": "121Sb", "quadrupole_coupling_size_MHz": 525, "highest_NQR_line_MHz": 158}, "Sb2": {"Vzz_1e21_V_per_m2": -0.76, "asymmetry": 0.0, "Vzz_axis": "along c", "isotope": "121Sb", "quadrupole_coupling_size_MHz": 9.98, "highest_NQR_line_MHz": 2.99}}}, "ground_state": {"method": "r²SCAN", "program": "dft", "energy_above_hull_meV_per_atom": 71, "magnetic_order": "ferromagnetic", "kind_of_order_is_decided_in_this_method": false}, "notes_on_the_results": {"notes": ["At Sb2, a coarser mesh of k-points changes the gradient by 13%.", "By Löwdin's projections, Sb1's p orbital along the axis of Vzz holds 1.48 electrons, and the two across it 1.00 each on average; Sb2's p orbital along the axis of Vzz holds 1.16 electrons, and the two across it 1.17 each on average. These counts move charge from anions to cations, so they compare only between sites with like neighbours, and to about 0.03 electron. In our tests such counts followed large changes of a gradient, but not always those of about 10%.", "At Ca and Rh, a coarser mesh of k-points may change the gradient by up to a quarter, or by 0.04 × 10²¹ V/m² where it is small.", "The remaining notes are on the crystal's structure and ground state.", "The magnetic order is undecided, since the lowest states are too close to rank with confidence. DFT often gives a metal weak moments that the real one lacks, so this one's may not be real."]}, "run_times": {"this_property": ["r²SCAN single point with electric field gradients, 2 runs (8 atoms, spin-polarised): 32 s (968 k-points) and 49 s (2,028 k-points) on 16 vCPUs (AMD EPYC).", "r²SCAN single point (8 atoms, 512 k-points, spin-polarised): 66 s on 4 vCPUs (AMD EPYC).", "Together these used 26 vCPU-minutes."]}}